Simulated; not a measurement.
{"formula": "NaTlIn2Cl4", "space_group": "P2/m", "property": "effective masses", "method": {"name": "r²SCAN+rVV10 without spin–orbit coupling or phonons, as the bare bands' conductivity masses, averaged over each edge's carriers at 300 K", "program": "The DFT code and BoltzTraP2 26.3.1", "known_error": "In our tests against HSE06 with spin–orbit coupling, r²SCAN's mean masses were 8% off for the electrons of 12 semiconductors and 13% off for the holes of nine, which were mostly too light."}, "notes": ["A carrier's mass is the harmonic mean over directions.", "The distance to the next band is the least at one k-point, among the states within 0.1 eV of the edge.", "Spin–orbit coupling on its heavy atoms can change the masses markedly.", "Coordinates of k are in the reciprocal axes of the conventional cell.", "The remaining notes are on the crystal's structure and ground state.", "Without spin–orbit coupling, the gap in r²SCAN+rVV10 of a halide of Tl or Pb is typically about 10% too narrow."], "structure": {"cell": {"a": 7.571, "b": 4.251, "c": 7.673, "beta": 108.17}, "sites": [["Na", "1a", 0, 0, 0], ["Tl", "1e", 0.5, 0.5, 0], ["In", "1f", 0, 0.5, 0.5], ["In", "1g", 0.5, 0, 0.5], ["Cl", "2m", 0.2307, 0, 0.7651], ["Cl", "2n", 0.2231, 0.5, 0.2251]], "relaxed_in": "r²SCAN+rVV10", "starting_structure": "a calculated one from the Alexandria database"}, "values": {"electron_mass_mₑ": 0.52, "electron_masses_by_direction_mₑ": {"at 5° from [10−1]": 0.43, "along b": 0.55, "at 4° from [101]": 0.61}, "electron_density_of_states_mass_mₑ": 0.51, "effective_density_of_conduction_states_at_300_K_per_cm3": 9.1e+18, "conduction_bottom_at": "zone-boundary point k = (0.5, 0.5, −0.5)", "distance_to_the_next_conduction_band_eV": 0.14, "hole_mass_mₑ": 0.4, "hole_masses_by_direction_mₑ": {"at 16° from [101]": 0.33, "at 16° from [10−1]": 0.42, "along b": 0.47}, "hole_density_of_states_mass_mₑ": 0.42, "effective_density_of_valence_states_at_300_K_per_cm3": 6.7e+18, "valence_top_at": "Γ", "distance_to_the_next_valence_band_eV": 1.92}, "ground_state": {"method": "r²SCAN+rVV10", "program": "dft", "energy_above_hull_meV_per_atom": 93, "magnetic_order": "none"}, "run_times": {"this_property": ["r²SCAN+rVV10 single point with band energies, 5 runs (8 atoms, 48 k-points): from 6 s to 12 s (both of those: bands at 320 k-points) on 16 vCPUs, summing to 44 s.", "r²SCAN+rVV10 single point with band energies (8 atoms, 48 k-points, bands at 37 k-points): 21 s on 4 vCPUs (Intel Xeon).", "BoltzTraP2, band interpolation and Boltzmann transport (8 atoms, 3 bands, 561 irreducible k-points): 30 s on 4 vCPUs (AMD EPYC).", "Together these used 15 vCPU-minutes."]}}